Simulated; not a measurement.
{"step": "SiH3CH3* → SiH2CH3* + H*", "covered_by": "Cl*, 10 in the cell, or 8.1 a nm²", "face": "tetragonal MoSi₂(112)", "about": "Part of a network of reactions for the thermal atomic layer deposition of MoSi2 on itself. The slab was cut from the crystal at rev-vdW-DF2's lattice (a = 3.215, c = 7.867 Å), and is 8.3 Å thick, with its lowest 57% of atoms held and Si outermost. In rev-vdW-DF2 it had the lowest surface energy of 19 endings of 9 low-index faces that aren't polar, each in its smallest cell, at chemical potentials midway between those of the film's equilibria with its two neighbouring solids. In rev-vdW-DF2's tests of this slab with Cl, CO and an adatom, a finer k-mesh than the energies' moved an energy of adsorption by up to 0.02 eV (1.8%), a wider cell (where the site was the same) by 0.03 eV (2.3%), and more held layers by 0.09 eV (7.4%), where the percentages are of those energies' mean size. Its outer atoms shift off their symmetric places, in patterns that lie within 0.02 eV a cell of one another. The film is taken to be this form of the crystal, though it may grow in another, or be amorphous.", "method": "Plane-wave PAW DFT in our DFT code. rev-vdW-DF2 made the structures and vibrations, from starts that learned potentials proposed, and r²SCAN+rVV10, optB88-vdW and RPBE are single points on those structures. optB88-vdW is close kin to rev-vdW-DF2, so their agreement shows little. RPBE has no dispersion, so it binds large fragments too weakly, to the slab and to each other. A star marks what is adsorbed. Energies are electronic, with no zero-point energy unless they say so. PET-MAD ran with D3 dispersion. The slab is Mo24Si60, with its lowest 48 atoms held, in a cell of 1.24 nm² by 27.5 Å, with a dipole correction. Its k-mesh is 2×2 shifted for structures and 3×3 for energies, which are extrapolated from a Gaussian smearing of 0.2 eV. Each energy had a search for lower electronic states. rev-vdW-DF2's also tested for a magnet, and the other methods have spin only where it found one. In a bond or a structure the slab's atoms are marked (s) and the layer's (l), and z is from the slab's highest atom under the layer alone. Atoms count as bonded within 1.22 times the sum of their covalent radii plus 0.1 Å, and hollows of different stacking aren't told apart. Wavenumbers are with the slab held still, so by the reduced mass the stretch of a bond to one of its atoms is too low, by up to about half where that atom is much the lighter. The layer is held still too, so the stretch of a heavy atom's bond to one of its light atoms can be several times too low. The layer's copies are spectators, and whatever the equation names is added to them. Every structure has that same count, which stay whole on the slab but are arranged anew, and its energy is taken against the layer alone, as its own search arranged it, which needn't be the lowest way. What is added can squeeze the spectators into the rest of a small cell, which can cost more than on a wide face at this coverage. Only a metal atom that is added, bare or in a complex, may bond to spectators, and not if one of its ligands is their like. Any other bond to one counts as another species, and so as another step. Whether such a layer would form, or last at a process's temperature, isn't tested here. Each reactant and product is at its lowest found, in a cell of its own with the whole layer. But SiH3CH3* was sought by landing the free molecule, so a lower form may lie behind a barrier. A path may pass through such a form, and the values still count from the given one.", "the_layer_alone_in_rev-vdW-DF2": {"copies_by_their_bonds": {"Cl to 1 Si": 7, "Cl to 1 Mo and 1 Si": 3}, "it_rebuilds_the_face": "It moves atoms of the slab by up to about 1.3 Å."}, "search": "The learned potential PET-MAD began 18 scans and 40 guesses with the bonds half made, tried tops in 112 further arrangements of the spectators, and refined the lowest. DFT tried 3 of its lowest paths, and a lower one may exist. Moves between sites, of the spectators too, are taken to be faster than the step.", "known_errors": ["Against 15 barriers of small molecules on Ru, Rh, Ir and NiAl, derived from measurements (three are those of functionals that match molecular beams, one of them RPBE), the mean absolute error was 0.41 eV (46% of the mean size) in rev-vdW-DF2, 0.50 (55%) in r²SCAN+rVV10, 0.35 (39%) in optB88-vdW and 0.16 (18%) in RPBE. On average rev-vdW-DF2 put the 7 from the gas 0.56 eV (77%) too low, the 5 splittings on the surface 0.29 eV (31%) too low and the 3 recombinations 0.28 eV (22%) too high. In rev-vdW-DF2, 29 differences between them of over 0.2 eV (0.87 on average) were 58% off, and 86% had the right sign. So rev-vdW-DF2 missed our pass mark (0.2 eV and 25%, with differences under 50% off and 85% right in sign). RPBE met it. Trends between faces are barely tested. No measured case had a halogen, a precursor or a large ligand, or was on Mo or a silicide.", "That check is of clean faces. Among spectators only two values were checked, water's binding among O on Ru and CO's barrier to burning among O on Rh (with 0.44 of a layer, against the measured 0.5), and the mean absolute error was 0.18 eV (20% of the mean size) in rev-vdW-DF2, 0.33 (37%) in r²SCAN+rVV10, 0.18 (21%) in optB88-vdW and 0.27 (30%) in RPBE. These are too few for a pass.", "A lower arrangement may exist. A fragment that is no step's reactant has seldom had such a start.", "Of 161 random states and tops on covered faces, a search twice as long from another seed found one lower by over 0.1 eV for 29 (18%), by 1.12 eV at most, and only a higher one for 25. It found one for 1 of the 2 that had none.", "In 14 random cases with no spin in the narrower cells, VASP's r²SCAN+rVV10 gave the saddles' heights over their two ends within 0.008 eV of this program's on average (1.0% of their mean size), and 0.04 eV at worst."], "outcome": "The top is a saddle that was converged on DFT's forces, with a negative curvature along its mode. DFT relaxations from its two sides gave the structures before and after it. Those could stop at 0.05 eV/Å, so either may be a shelf and no true minimum.", "top_above_the_reactants_eV": {"covered": {"r²SCAN+rVV10": 1.6, "optB88-vdW": 1.83, "RPBE": 2.37}, "clean": {"rev-vdW-DF2": 0.37, "r²SCAN+rVV10": 0.36, "optB88-vdW": 0.45, "RPBE": 0.51}}, "top_above_the_free_molecule_eV": {"covered": {"r²SCAN+rVV10": 1.26, "optB88-vdW": 1.4, "RPBE": 2.69, "signs": "agree"}, "clean": {"rev-vdW-DF2": 0.05, "r²SCAN+rVV10": 0.05, "optB88-vdW": 0.07, "RPBE": 0.65}}, "top_above_the_products_eV": {"covered": {"r²SCAN+rVV10": 1.21, "optB88-vdW": 1.46, "RPBE": 1.5}, "clean": {"rev-vdW-DF2": 1.44, "r²SCAN+rVV10": 1.6, "optB88-vdW": 1.51, "RPBE": 1.6}}, "reaction_energy_eV": {"clean": {"rev-vdW-DF2": -1.07, "r²SCAN+rVV10": -1.24, "optB88-vdW": -1.06, "RPBE": -1.1}}, "rise_of_the_top_from_the_clean_face_eV": {"r²SCAN+rVV10": 1.22, "optB88-vdW": 1.32, "RPBE": 2.04, "signs": "agree"}, "rates": {"about": "By transition-state theory, at kT/h over the highest in free energy of the top and the two sides, with no tunnelling, diffusion or count of equivalent paths. Where two fragments meet, a constant is per site, and is to be multiplied by both coverages. The adsorbate's atoms vibrate harmonically on a rigid slab, with imaginary modes and those under 50 cm⁻¹ raised to that, which understates the entropy of what is loosely bound. They leave out the layer's own vibrations and the entropy of its arrangements.", "°C": [200, 300, 400], "forward": {"rev-vdW-DF2_zero_point_change_to_the_top_eV": -0.06, "rev-vdW-DF2_prefactor_over_the_top_at_300_°C_per_s": "9.0e+11", "log10_rate_constant_per_s": {"rev-vdW-DF2": [-5.3, -2.3, -0.1], "r²SCAN+rVV10": [-4.4, -1.6, 0.5], "optB88-vdW": [-7.0, -3.7], "RPBE": [-12.7, -8.4, -5.3], "range_without_RPBE": [2.6, 2.1, 1.8]}}, "from_the_gas": {"about": "Of an ideal gas that is trapped at every collision, and then either leaves or takes this step, on 15 sites a nm². It assumes a free way to where the path begins, which may be a ready hole in the layer, so the real chance may be orders of magnitude lower.", "collisions_per_site_and_s_at_10_Pa": [12000.0, 11000.0, 10000.0], "log10_chance_per_collision_if_the_way_in_is_free": {"rev-vdW-DF2": [-17.9, -15.2, -13.4], "r²SCAN+rVV10": [-16.9, -14.5, -12.7], "optB88-vdW": [-18.4, -15.6, -13.7], "RPBE": [-32.1, -27.0, -23.4], "range": [15.2, 12.5, 10.7], "range_without_RPBE": [1.5, 1.1, 1.0]}}}, "in_rev-vdW-DF2": {"apart": {"SiH3CH3*": "it lies clear of the slab", "SiH2CH3*": "Si to 1 Si", "H*": "H to 1 Mo and 1 Si"}, "along_the_path": {"before": {"eV_against_the_top_on_the_structures_mesh": -0.7, "parting_Si5–H7_Å": 1.56, "bonded": "no bond to the slab"}, "top": {"eV_against_the_top_on_the_structures_mesh": 0.0, "parting_Si5–H7_Å": 2.06, "bonded": "Si to 1 Si; H to 1 Si"}, "after": {"eV_against_the_top_on_the_structures_mesh": -0.84, "parting_Si5–H7_Å": 4.04, "bonded": "Si to 1 Si; H to 2 Si"}}, "at_the_top": {"bonds_to_the_slab_Å": {"Si5–Si(s)": [2.53], "H7–Si(s)": [1.56]}, "own_bonds_Å": {"C1–H2": 1.1, "C1–H3": 1.1, "C1–H4": 1.1, "C1–Si5": 1.87, "Si5–H6": 1.5, "Si5–H8": 1.48}, "bader_charge_e": -0.21, "bader_charges_e": {"C1": -0.74, "H2": 0.04, "H3": 0.04, "H4": 0.03, "Si5": 2.25, "H6": -0.62, "H7": -0.58, "H8": -0.63}, "work_function_eV": {"the_layer_alone": 5.7, "with_it": 5.06}, "wavenumbers_cm-1": "477i 59 94 134 158 165 219 439 529 618 657 691 810 853 903 1240 1392 1406 1768 2141 2234 2940 3020 3052", "to_the_nearest_spectators_Å": ["H6–Cl(l) 2.63", "H7–Cl(l) 2.66", "H8–Cl(l) 2.75"], "structure_Å": "C1 0.00 0.00 2.79; H2 -0.21 -1.00 2.39; H3 -0.95 0.48 3.06; H4 0.61 -0.12 3.70; Si5 0.97 1.08 1.61; H6 2.27 0.47 1.19; H7 -0.73 1.89 0.78; H8 1.20 2.43 2.17; Si(s) -0.12 1.58 -0.62; Cl(l) 4.15 -1.20 0.41; Cl(l) -3.31 1.42 1.28; Cl(l) -0.07 4.76 1.44"}}, "notes": ["The two faces' tops are bound in unlike ways, so their difference includes a change of path.", "In RPBE the reactant lies above the free molecule at this structure, so barriers and rates from that state mean little there."], "doubts": ["Some of these results are doubtful; see the notes after them."], "notes_on_the_results": {"doubts": ["SiH2CH3*, with the layer, moves an atom of the slab by about 1.88 Å, so it doesn't simply lie on the face as that was cut.", "In rev-vdW-DF2 2 of 4 starts of SiH2CH3* didn't stay as they were. The lowest of those moved an atom of the surface by 1.9 Å, 0.12 eV below the given state, which may be short-lived.", "H*, with the layer, moves an atom of the slab by about 1.33 Å, so it doesn't simply lie on the face as that was cut.", "The top, with the layer, moves an atom of the slab by about 0.98 Å, so it doesn't simply lie on the face as that was cut."]}, "run_times": ["a search for a fragment's layers with the learned potential PET-MAD (102 atoms): 1,778 s on 16 vCPUs (AMD EPYC).", "anneals by molecular dynamics, and relaxations with a learned potential, and not DFT (94 atoms): 93 s on one shared H100.", "relaxations with a learned potential, and not DFT (94 atoms): 1 s on one shared H100.", "rev-vdW-DF2 relaxation of a slab in our DFT code, 5 runs (94 atoms): 45 to 100 s each on 16 vCPUs (AMD EPYC, Intel Xeon).", "rev-vdW-DF2 single point on a slab in our DFT code, with a search for lower electronic states, 4 runs (94 to 102 atoms): 84 to 444 s each on 16 vCPUs (AMD EPYC, Intel Xeon).", "a search for a fragment's poses with the learned potential PET-MAD (92 atoms): 334 s on 16 vCPUs (AMD EPYC).", "a search for a step's saddles with the learned potential PET-MAD, 2 runs (92 to 102 atoms): 2,032 to 3,282 s each on 16 vCPUs (AMD EPYC, Intel Xeon).", "a search for a fragment's poses among spectators with the learned potential PET-MAD (102 atoms): 903 s on 16 vCPUs (AMD EPYC).", "rev-vdW-DF2 search for a saddle and its ends in our DFT code, with the learned potential PET-MAD choosing the steps (102 atoms): 913 s on 16 vCPUs (AMD EPYC).", "r²SCAN+rVV10 single point on a slab in our DFT code, with a search for lower electronic states, 2 runs (94 to 102 atoms): 163 to 399 s each on 16 vCPUs (AMD EPYC, Intel Xeon).", "optB88-vdW single point on a slab in our DFT code, with a search for lower electronic states, 2 runs (94 to 102 atoms): 60 to 81 s each on 16 vCPUs (AMD EPYC, Intel Xeon).", "RPBE single point on a slab in our DFT code, with a search for lower electronic states, 2 runs (94 to 102 atoms): 34 to 41 s each on 16 vCPUs (AMD EPYC).", "rev-vdW-DF2 force constants of an adsorbate by finite differences in our DFT code, 2 runs (102 atoms): 282 to 497 s each on 16 vCPUs (AMD EPYC, Intel Xeon)."]}